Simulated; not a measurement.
{"formula": "Ba8In", "space_group": "I4/mmm", "property": "plasma frequency and Fermi velocity", "method": {"name": "r²SCAN", "program": "The DFT code and BoltzTraP2 26.3.1", "known_error": "In our tests on 28 metals, its plasma frequencies missed the measured ones by 13% in the median and were mostly too high, most of all in the magnets Fe and FeSn, at 1.7 and 2.6 times the measured."}, "notes": ["BoltzTraP2 interpolated the bands from 1258 irreducible k-points. The sums over the Fermi surface are at 300 K, without spin–orbit coupling. The plasma frequency is Drude's, unscreened. All electrons are taken to have one mean free path λ, which isn't calculated. Correlations that make electrons heavier are left out.", "These are the figures of the magnetic order that is given, and can change much with that order."], "caution": "The crystal's structure or ground state is in some doubt; see the notes after the results.", "values": {"plasma_frequency_eV": 1.45, "rms_fermi_velocity_1e5_m_per_s": 2.41, "resistivity_times_mean_free_path_1e-16_ohm_m2": 59.3, "lowest_plasma_frequency_eV": 1.37, "highest_plasma_frequency_eV": 1.62, "resistivity_times_mean_free_path_along_best_axis_1e-16_ohm_m2": 50.9, "resistivity_times_mean_free_path_along_worst_axis_1e-16_ohm_m2": 64.7}, "structure": {"cell": {"a": 14.93, "c": 4.768}, "sites": [["Ba", "8h", 0.3604, 0.3604, 0], ["Ba", "8i", 0.3351, 0, 0], ["In", "2a", 0, 0, 0]], "relaxed_in": "r²SCAN", "starting_structure": "a calculated one from the Alexandria database"}, "ground_state": {"method": "r²SCAN", "program": "dft", "energy_above_hull_meV_per_atom": 48, "magnetic_order": "antiferromagnetic"}, "notes_on_the_results": {"notes": ["The plasma frequency is 1.37 eV in the ab plane and 1.62 along c, with a root mean square of 1.45. On their own k-mesh, these sums have 0.82 states per eV and atom at the Fermi level.", "The resistivity times λ is 64.7 × 10⁻¹⁶ Ω m² in the ab plane and 50.9 along c, with a harmonic mean of 59.3.", "The remaining notes are on the crystal's structure and ground state.", "Only some starts reach its moments, and DFT often gives such a metal moments that the real one lacks, so this one's may not be real."]}, "run_times": {"this_property": ["r²SCAN single point with band energies, 7 runs (9 atoms, 192 k-points, spin-polarised): from 27 s (bands at 37 k-points) to 2.8 min (bands at 1,258 k-points) on 16 vCPUs (AMD EPYC), summing to 9.4 min.", "BoltzTraP2, band interpolation and Boltzmann transport, 4 runs (9 atoms): from 3 s (14 bands, 37 irreducible k-points) to 10 s (18 bands, 1,258 irreducible k-points) on 4 vCPUs (Intel Xeon), summing to 21 s.", "Together these used 2.5 vCPU-hours."]}}